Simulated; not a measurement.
{"step": "PO* → O* + P*", "face": "Al₃Ta(110)", "about": "Part of a survey of atoms and small clusters of C, B, Si and P, some with N or O, which a precursor or co-reactant might leave in the thermal atomic layer deposition of Al3Ta on itself. The slab was cut from the crystal at rev-vdW-DF2's lattice (a = 3.846, c = 8.550 Å), and is 8.1 Å thick, with its lowest 57% of atoms held and Al outermost. In rev-vdW-DF2 it had the lowest surface energy of 23 endings of 9 low-index faces that aren't polar, each in its smallest cell, at chemical potentials midway between those of the film's equilibria with its two neighbouring solids. In rev-vdW-DF2's tests of this slab with Cl, CO and an adatom, a finer k-mesh than the energies' moved an energy of adsorption by up to 0.01 eV (0.7%), a wider cell (where the site was the same) by 0.01 eV (0.6%), and more held layers by 0.04 eV (2.3%), where the percentages are of those energies' mean size.", "method": "Plane-wave PAW DFT in our DFT code. rev-vdW-DF2 made the structures and vibrations, from starts that learned potentials proposed, and r²SCAN+rVV10, optB88-vdW and RPBE are single points on those structures. optB88-vdW is close kin to rev-vdW-DF2, so their agreement shows little, and RPBE has no dispersion, so it binds large fragments too weakly. A star marks what is adsorbed. Each fragment is alone in its cell on a clean face, where a film that grows is crowded and rough. Energies are electronic, with no zero-point energy unless they say so. The slab is Al66Ta18, with its lowest 48 atoms held, in a cell of 1.40 nm² by 22.5 Å, with a dipole correction. Its k-mesh is 2×2 shifted for structures and 3×3 for energies, which are extrapolated from a Gaussian smearing of 0.2 eV. Each energy had a search for lower electronic states. rev-vdW-DF2's also tested for a magnet, and the other methods have spin only where it found one. Wavenumbers are with the slab held still, so by the reduced mass the stretch of a bond to one of its atoms is too low, by up to about half where that atom is much the lighter. Reactants and products are each at their lowest found, and apart, from runs that aren't among those timed here. Atoms count as bonded within 1.22 times the sum of their covalent radii plus 0.1 Å, and hollows of different stacking aren't told apart.", "search": "The learned potential PET-MAD began 18 scans and 40 guesses with the bonds half made, and refined the lowest, which it also tried at 24 other places. Another learned potential climbed from 32 copies of the lowest tops. DFT tried 3 of the lowest paths, and a lower one may exist. Moves between sites and conformers are taken to be faster than the step. One calculator jumped between all these structures, which is the likely cause of any warning on its trajectory's energy.", "known_errors": ["Against 15 barriers of small molecules on Ru, Rh, Ir and NiAl, derived from measurements (three are those of functionals that match molecular beams, one of them RPBE), the mean absolute error was 0.41 eV (46% of the mean size) in rev-vdW-DF2, 0.50 (55%) in r²SCAN+rVV10, 0.35 (39%) in optB88-vdW and 0.16 (18%) in RPBE. On average rev-vdW-DF2 put the 7 from the gas 0.56 eV (77%) too low, the 5 splittings on the surface 0.29 eV (31%) too low and the 3 recombinations 0.28 eV (22%) too high. In rev-vdW-DF2, 29 differences between them of over 0.2 eV (0.87 on average) were 58% off, and 86% had the right sign. So rev-vdW-DF2 missed our pass mark (0.2 eV and 25%, with differences under 50% off and 85% right in sign). RPBE met it. Trends between faces are barely tested. No measured case had a halogen, a precursor or a large ligand, or was on Mo or a silicide.", "No measured case had B, Si, P, a bare cluster or a C–C scission, and the error in an energy of formation grows with each atom.", "A random 162 steps were searched again on PET-MAD alone, about three times as hard and from another seed. In rev-vdW-DF2 its top was over 0.1 eV lower (about 14% of a typical barrier) in 24, and that much higher in 11. Only 10 of the lower ones were converged saddles that lead to the products, and those were at most 0.5 eV lower.", "As a test of the program alone, VASP made r²SCAN+rVV10 single points on the same structures for 1099 steps of smaller fragments without spin. Its barriers differed from our DFT code's by a mean 0.004 eV (0.6% of their mean size), and by at most 0.03."], "outcome": "The top is a saddle that was converged on DFT's forces, with a negative curvature along its mode. DFT relaxations from its two sides gave the structures before and after it. Those could stop at 0.05 eV/Å, so either may be a shelf and no true minimum. The saddle's mode hardly changes the reacting O–P distance, so it's mainly another motion, such as a turn, a slide or an approach to the slab.", "top_above_the_reactants_eV": {"rev-vdW-DF2": 0.15, "r²SCAN+rVV10": 0.19, "optB88-vdW": 0.19, "RPBE": 0.21, "range": "0.06 eV, 32% of their mean size (0.04 eV without RPBE)"}, "reaction_energy_eV": {"rev-vdW-DF2": -1.47, "r²SCAN+rVV10": -1.56, "optB88-vdW": -1.56, "RPBE": -1.33, "range": "0.23 eV, 16% of their mean size (0.09 eV without RPBE)", "signs": "agree"}, "rates": {"about": "By transition-state theory, at kT/h over the highest in free energy of the top and the two sides, with no tunnelling, diffusion or count of equivalent paths. Where two fragments meet, a constant is per site, and is to be multiplied by both coverages. The adsorbate's atoms vibrate harmonically on a rigid slab, with imaginary modes and those under 50 cm⁻¹ raised to that, which understates the entropy of what is loosely bound.", "°C": [200, 300, 400], "forward": {"rev-vdW-DF2_zero_point_change_to_the_top_eV": -0.02, "rev-vdW-DF2_prefactor_over_the_top_at_300_°C_per_s": "3.3e+12", "log10_rate_constant_per_s": {"rev-vdW-DF2": [11.1, 11.4, 11.5], "r²SCAN+rVV10": [10.6, 11.0, 11.2], "optB88-vdW": [10.6, 11.0, 11.2], "RPBE": [10.5, 10.9, 11.1], "range": [0.6, 0.5, 0.4], "range_without_RPBE": [0.5, 0.4, 0.3]}}, "backward": {"rev-vdW-DF2_zero_point_change_to_the_top_eV": -0.02, "rev-vdW-DF2_prefactor_over_the_top_at_300_°C_per_s": "6.4e+12", "log10_rate_constant_per_s": {"rev-vdW-DF2": [-4.2, -1.2, 0.9], "r²SCAN+rVV10": [-5.7, -2.4, -0.1], "optB88-vdW": [-5.6, -2.4, -0.1], "RPBE": [-3.4, -0.5, 1.5], "range": [2.3, 1.9, 1.6], "range_without_RPBE": [1.5, 1.2, 1.0]}}}, "in_rev-vdW-DF2": {"apart": {"PO*": "O to 1 Al; P to 2 Al and 1 Ta", "O*": "O to 2 Al and 1 Ta", "P*": "P to 2 Al and 1 Ta"}, "along_the_path": {"before": {"eV_against_the_top_on_the_structures_mesh": -0.05, "parting_O1–P2_Å": 1.65, "bonded": "O to 1 Al; P to 2 Al and 1 Ta"}, "top": {"eV_against_the_top_on_the_structures_mesh": 0.0, "parting_O1–P2_Å": 1.71, "bonded": "O to 1 Al; P to 3 Al and 1 Ta"}, "after": {"eV_against_the_top_on_the_structures_mesh": -1.58, "parting_O1–P2_Å": 4.75, "bonded": "O to 2 Al and 1 Ta; P to 2 Al and 1 Ta"}}, "at_the_top": {"bonds_to_the_slab_Å": {"O1–Al(s)": [1.83], "P2–Al(s)": [2.39, 2.66, 2.81], "P2–Ta(s)": [2.56]}, "own_bonds_Å": {"O1–P2": 1.71}, "bader_charge_e": -1.87, "bader_charges_e": {"O1": -1.55, "P2": -0.32}, "work_function_eV": {"clean": 4.01, "with_it": 4.25}, "d_band_centre_of_the_bonded_atoms_when_clean_eV": 0.47, "largest_move_of_a_slab_atom_Å": 0.25, "wavenumbers_cm-1": "44i 183 215 272 466 566", "structure_Å": "O1 0.00 0.00 1.34; P2 -1.03 1.34 1.09; Al(s) -0.77 -1.11 0.11; Ta(s) -2.12 1.18 -1.22; Al(s) 0.62 1.22 -1.18; Al(s) -0.70 3.51 0.15"}}, "run_times": ["a search for a fragment's poses with the learned potential PET-MAD (86 atoms): 211 s on 16 vCPUs (AMD EPYC).", "a search for a step's saddles with the learned potential PET-MAD (86 atoms): 751 s on 16 vCPUs (AMD EPYC).", "rev-vdW-DF2 search for a saddle and its ends in our DFT code, with the learned potential PET-MAD choosing the steps, 2 runs (86 atoms): 352 to 804 s each on 16 vCPUs (AMD EPYC, Intel Xeon).", "rev-vdW-DF2 relaxation of a slab in our DFT code (84 atoms): 35 s on 16 vCPUs (AMD EPYC).", "rev-vdW-DF2 single point on a slab in our DFT code, with a search for lower electronic states, 3 runs (84 to 86 atoms): 15 to 338 s each on 16 vCPUs (AMD EPYC, Intel Xeon).", "r²SCAN+rVV10 single point on a slab in our DFT code, with a search for lower electronic states, 2 runs (84 to 86 atoms): 89 to 264 s each on 16 vCPUs (AMD EPYC, Intel Xeon).", "optB88-vdW single point on a slab in our DFT code, with a search for lower electronic states, 2 runs (84 to 86 atoms): 35 to 43 s each on 16 vCPUs (AMD EPYC).", "RPBE single point on a slab in our DFT code, with a search for lower electronic states, 2 runs (84 to 86 atoms): 25 to 30 s each on 16 vCPUs (AMD EPYC).", "searches for saddles and their ends with a learned potential, and not DFT (86 atoms): 10 s on one shared H100.", "rev-vdW-DF2 force constants of an adsorbate by finite differences in our DFT code (86 atoms): 161 s on 16 vCPUs (AMD EPYC)."]}